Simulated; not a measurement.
{"formula": "ZrRuRhIn", "space_group": "F-43m", "property": "relaxed structure and formation energy", "method": {"name": "r²SCAN", "program": "dft", "known_error": "On alloys and other crystals with few anions or none in our tests, it missed measured formation enthalpies by 0.05 eV per atom and volumes by 1.5% on average. Its competing phases and elements may have used one too. Put on one zero, their energies agreed within 0.13 meV per atom in nine of ten, but about one magnetic run in fifty ended in another state."}, "notes": ["A learned potential took the relaxation's first steps, and DFT finished it. No distortion of lower symmetry was looked for, except any that an order of spins or orbitals brings, so the crystal may be unstable against one.", "The hull is built from a list of measured and predicted phases of these elements, in the same method. Most of those were relaxed by a learned potential and then loosely by DFT, which in a few left the potential's cell as it was.", "In our tests the cohesive energies of 22 transition metals missed by 0.4 eV per atom on average, and a compound carries its elements' errors in proportion.", "The states at the Fermi level are averaged over about 0.1 eV.", "Our list of phases has no other structure of this formula, so none was compared."], "values": {"formation_energy_eV_per_atom": -0.712, "energy_above_hull_meV_per_atom": 0, "cohesive_energy_eV_per_atom": 5.67, "band_gap_eV": 0.0, "states_at_fermi_level_per_eV_per_atom": 0.09, "unenhanced_sommerfeld_coefficient_mJ_per_K2_per_mol_of_atoms": 0.22, "density_g_per_cm3": 10.15, "volume_Å3_per_atom": 16.76, "magnetic_order": "none", "dimensions_of_bonding": 3, "is_polar": false, "nearest_neighbours_Å": {"Ru–In": 2.79, "Zr–Rh": 2.79, "Zr–Ru": 2.79}, "neighbours": {"Zr": "4 Ru at 2.79 Å, 4 Rh at 2.79 Å and 6 In at 3.22 Å", "Ru": "4 Zr at 2.79 Å, 4 In at 2.79 Å and 6 Rh at 3.22 Å", "Rh": "4 Zr at 2.79 Å, 4 In at 2.79 Å and 6 Ru at 3.22 Å", "In": "4 Ru at 2.79 Å, 4 Rh at 2.79 Å and 6 Zr at 3.22 Å"}, "lowest_mixture_of_other_formulas": [{"formula": "Rh2ZrIn", "space_group": "I4/mmm", "share_of_atoms": 0.5, "formation_energy_eV_per_atom": -0.85, "structure_is_from": "OQMD"}, {"formula": "Zr3Ru4In", "space_group": "R-3m", "share_of_atoms": 0.333, "formation_energy_eV_per_atom": -0.633, "structure_is_from": "Alexandria"}, {"formula": "RuIn3", "space_group": "P4_2/mnm", "share_of_atoms": 0.111, "formation_energy_eV_per_atom": -0.243, "structure_is_from": "the Materials Project"}, {"formula": "Ru", "share_of_atoms": 0.056}], "energy_above_that_mixture_meV_per_atom": -49}, "structure": {"cell": {"a": 6.449}, "sites": [["Zr", "4a", 0, 0, 0], ["Ru", "4c", 0.25, 0.25, 0.25], ["Rh", "4d", 0.75, 0.75, 0.75], ["In", "4b", 0.5, 0.5, 0.5]], "relaxed_in": "r²SCAN", "before_relaxation": {"source": "a calculated one from the Alexandria database", "space_group": "F-43m", "cell": {"a": 6.5}, "sites": [["Zr", "4a", 0, 0, 0], ["Ru", "4c", 0.25, 0.25, 0.25], ["Rh", "4d", 0.75, 0.75, 0.75], ["In", "4b", 0.5, 0.5, 0.5]]}}, "notes_on_the_results": {"notes": ["The formation energy is relative to ω-Zr (lower in r²SCAN than its usual form), hcp Ru, fcc Rh and tetragonal In.", "The relaxed crystal is itself among the listed phases, one from Alexandria.", "No lower state came from starting with parallel spins.", "It has no gap, as the valence and conduction bands overlap, by at least 0.59 eV."]}, "run_times": {"relaxation_and_ground_state": ["The learned potential PET-MAD, first guess at the structure, which DFT may not use (4 atoms): 15 s on 4 vCPUs (AMD EPYC).", "r²SCAN single point, 4 runs (4 atoms): from 6 s (8×8×8 k-mesh, light settings) to 14 s (8×8×8 k-mesh, spin-polarised, light settings) on 4 vCPUs (AMD EPYC), summing to 46 s.", "r²SCAN relaxation, 2 runs (4 atoms, 4 steps): 14 s (8×8×8 k-mesh) and 18 s (15×15×15 k-mesh) on 4 vCPUs (AMD EPYC).", "r²SCAN single point with band energies, 3 runs (4 atoms, 9×9×9 k-mesh): from 11 s (bands at 132 k-points) to 29 s (bands at 333 k-points) on 4 vCPUs (AMD EPYC), summing to 52 s.", "Together these used 9.7 vCPU-minutes."]}}